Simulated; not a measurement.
{"material": "amorphous Al₉₄Zr₆ oxynitride with 12% N", "family": "amorphous high-κ oxides", "design": {"base": "Al", "second": "Zr", "second_percent": 6, "third": null, "third_percent": 0, "fourth": null, "fourth_percent": 0, "nitrogen": 12}, "nominal_atomic_percent": {"Al": 38.47, "N": 7.09, "O": 51.98, "Zr": 2.46}, "method": "One cell of this glass, which learned potentials quenched from the melt and DFT then relaxed. One cell's values scatter about the glass's. Springs kept the hot anions from pairing. So fast a quench leaves more disorder than a real glass has, and the composition may really crystallise or unmix. VASP then calculated the cells in r²SCAN+rVV10 at one k-point, without spin. A cell counts as relaxed if no force is over 0.15 eV/Å. A learned potential proposes how the ions follow a strain or a field, and directions in which it slides are pinned. That can leave one cell's modulus a fifth too high. The moduli are Voigt's averages, an upper bound. Neighbours are counted within 1.32 times the cation's usual distance to its three nearest anions, and their means are over the cations. The mean bond length averages each kind of bond's median. The formation energy is from the elements' crystals and molecules, whose runs had their own cutoff and k-meshes, with no correction. The electrons' responses are plain r²SCAN's. The spectrum is of independent electrons on a finer mesh, with the empty bands raised by HSE06's shift. Tauc's line is fitted where α is 30,000 to 200,000 per cm, and no gap is given where it ends well below the cells' lowest transitions. The index is at 633 nm, from ε∞ in a finite field, with that spectrum's dispersion.", "check_against_measurements": {"summary": "Against measurements on dense films and bulk glasses of oxides and oxynitrides, this method's mean error, and its root-mean-square error in a change, were: density 1% low and 5% (45 cases); Young's modulus 18% low and 21% (29 cases); index 1% high and 3% (34 cases); dielectric constant κ 3% low and 37% (76 cases); Tauc gap 13% low and 23% (31 cases, and 1 with no value). Over amorphous materials of all sorts, they were 1% high and 2% for 50 bond lengths, and 1% high and 13% for 53 coordination numbers. No formation energy or thermal conductivity was compared.", "properties": {"density": {"bar": "met", "least_change_taken_as_resolved": "12%"}, "Young's modulus": {"bar": "missed, with an error in a change of 21% (23% among films), against a bar of 11% and 64% for predicting no change", "least_change_taken_as_resolved": "26%"}, "refractive index": {"bar": "missed, with an error in a change of 4.1% among films, against a bar of 3.5% and 19% for predicting no change", "least_change_taken_as_resolved": "7%"}, "dielectric constant κ": {"bar": "missed, with an error in a change of 37% (45% among films), against a bar of 15% and 90% for predicting no change", "least_change_taken_as_resolved": "57%"}, "Tauc gap": {"bar": "missed, with an error in a change of 23%, against a bar of 9% and 39% for predicting no change", "least_change_taken_as_resolved": "26%"}, "mean bond length": {"bar": "missed, with an error in a change of 2.7% among films, against a bar of 2% and 22% for predicting no change", "least_change_taken_as_resolved": "4%"}, "mean coordination number": {"bar": "missed, with an error in a change of 13% (15% among films), against a bar of 10% and 69% for predicting no change", "least_change_taken_as_resolved": "17%"}}}, "atoms_in_the_cell": {"Al": 39, "N": 7, "O": 52, "Zr": 2}, "density_g_per_cm3": 3.268, "youngs_modulus_gpa": 153.674, "mean_coordination": 4.488, "mean_bond_length_angstrom": 1.842, "formation_energy_ev_per_atom": -2.969, "bulk_modulus_gpa": 132.798, "shear_modulus_gpa": 58.783, "failures": [], "structure_from_the_learned_potential": {"cubic_cell_side_angstrom": 10.323, "positions_angstrom": {"Al": [[8.564, 8.435, 7.604], [1.884, 5.103, 5.433], [6.364, 6.101, 7.82], [4.178, 9.779, 8.424], [7.462, 6.171, 0.296], [9.828, 1.925, 9.635], [1.106, 3.6, 2.76], [2.917, 0.472, 3.254], [4.118, 3.7, 3.797], [6.873, 4.152, 2.926], [6.075, 8.935, 6.543], [0.59, 10.321, 7.637], [7.317, 0.759, 5.16], [2.158, 2.481, 5.62], [5.579, 1.569, 1.546], [0.418, 7.187, 6.819], [0.958, 9.047, 2.74], [0.194, 6.697, 1.693], [10.217, 5.866, 9.323], [4.563, 6.877, 9.794], [5.03, 1.766, 6.272], [9.585, 5.572, 4.086], [6.466, 5.913, 4.859], [7.495, 3.743, 5.79], [2.984, 7.685, 3.809], [6.717, 9.229, 9.909], [8.622, 2.068, 1.554], [10.252, 1.209, 3.961], [5.725, 9.345, 2.579], [4.028, 4.315, 7.858], [9.898, 2.35, 6.587], [9.791, 9.445, 0.035], [5.463, 6.483, 2.32], [4.379, 2.022, 9.034], [2.064, 0.392, 0.103], [1.698, 3.563, 9.861], [3.478, 7.103, 6.958], [3.758, 4.17, 0.887], [1.878, 7.873, 9.318]], "N": [[1.055, 9.581, 9.325], [5.329, 5.08, 3.693], [7.979, 4.765, 4.318], [3.453, 3.616, 9.465], [1.882, 6.999, 7.74], [5.426, 3.029, 7.673], [4.571, 6.063, 8.116]], "O": [[0.327, 4.192, 9.04], [5.938, 9.871, 8.51], [8.422, 9.027, 9.329], [9.164, 6.206, 0.416], [9.97, 9.83, 3.684], [7.894, 9.445, 6.077], [4.456, 3.062, 2.11], [1.206, 1.267, 6.558], [3.85, 1.042, 7.543], [6.787, 5.313, 1.614], [2.017, 3.867, 1.27], [7.104, 5.188, 9.153], [9.315, 7.127, 3.341], [9.61, 1.217, 8.065], [2.414, 4.257, 3.889], [0.126, 5.05, 2.656], [8.591, 2.969, 0.006], [1.903, 0.017, 1.807], [6.961, 7.684, 7.571], [10.185, 8.501, 1.398], [7.112, 10.222, 3.571], [1.7, 1.69, 3.905], [9.97, 2.41, 2.649], [3.071, 6.595, 5.25], [5.812, 2.244, 10.197], [9.289, 0.716, 0.591], [5.729, 0.21, 5.825], [6.537, 2.407, 5.229], [6.273, 10.152, 1.028], [1.197, 6.611, 0.045], [6.237, 7.471, 10.217], [1.606, 7.353, 2.75], [3.591, 8.331, 9.591], [10.199, 8.894, 6.856], [1.208, 1.888, 9.989], [6.559, 5.135, 6.41], [8.448, 3.297, 7.197], [4.316, 5.869, 0.932], [0.597, 3.492, 5.561], [2.822, 4.083, 6.578], [7.071, 2.461, 2.292], [0.365, 6.103, 5.416], [3.886, 2.338, 4.987], [4.304, 8.64, 6.954], [4.594, 0.496, 2.712], [6.472, 7.639, 5.064], [3.714, 0.592, 9.936], [6.828, 7.848, 2.479], [2.398, 9.339, 4.084], [9.428, 6.763, 7.96], [4.46, 7.933, 2.86], [9.031, 1.531, 5.211]], "Zr": [[7.087, 3.2, 8.843], [8.124, 8.53, 4.001]]}}, "structure_relaxed_by_dft": {"cubic_cell_side_angstrom": 10.323, "positions_angstrom": {"Al": [[8.567, 8.439, 7.608], [1.874, 5.101, 5.439], [6.371, 6.101, 7.817], [4.175, 9.777, 8.418], [7.451, 6.166, 0.302], [9.846, 1.981, 9.632], [1.105, 3.608, 2.757], [2.914, 0.473, 3.259], [4.115, 3.698, 3.796], [6.861, 4.148, 2.928], [6.084, 8.934, 6.546], [0.595, 10.323, 7.638], [7.317, 0.764, 5.152], [2.16, 2.485, 5.616], [5.579, 1.557, 1.547], [0.422, 7.189, 6.817], [0.952, 9.048, 2.734], [0.187, 6.701, 1.694], [10.196, 5.845, 9.332], [4.559, 6.876, 9.793], [5.03, 1.764, 6.27], [9.578, 5.58, 4.077], [6.467, 5.913, 4.859], [7.505, 3.742, 5.785], [2.976, 7.683, 3.805], [6.716, 9.221, 9.91], [8.621, 2.068, 1.558], [10.253, 1.215, 3.963], [5.722, 9.34, 2.576], [4.035, 4.312, 7.855], [9.902, 2.349, 6.591], [9.787, 9.464, 0.035], [5.454, 6.48, 2.32], [4.389, 2.016, 9.03], [2.07, 0.391, 0.107], [1.713, 3.561, 9.87], [3.485, 7.103, 6.945], [3.768, 4.166, 0.889], [1.874, 7.866, 9.318]], "N": [[1.058, 9.578, 9.327], [5.322, 5.084, 3.694], [7.972, 4.768, 4.311], [3.466, 3.62, 9.465], [1.894, 7.002, 7.734], [5.428, 3.023, 7.675], [4.576, 6.062, 8.11]], "O": [[0.307, 4.156, 9.063], [5.938, 9.866, 8.51], [8.421, 9.035, 9.331], [9.152, 6.198, 0.424], [9.965, 9.842, 3.668], [7.902, 9.445, 6.08], [4.46, 3.053, 2.11], [1.209, 1.268, 6.557], [3.853, 1.035, 7.54], [6.772, 5.302, 1.61], [2.029, 3.865, 1.276], [7.101, 5.191, 9.155], [9.322, 7.138, 3.335], [9.623, 1.229, 8.076], [2.406, 4.248, 3.901], [0.129, 5.06, 2.649], [8.579, 2.986, 0.018], [1.905, 0.018, 1.81], [6.969, 7.682, 7.574], [10.181, 8.504, 1.388], [7.107, 10.224, 3.566], [1.698, 1.69, 3.906], [9.968, 2.422, 2.652], [3.064, 6.593, 5.242], [5.815, 2.236, 10.197], [9.299, 0.738, 0.582], [5.741, 0.211, 5.833], [6.538, 2.412, 5.226], [6.278, 10.146, 1.026], [1.185, 6.597, 0.033], [6.233, 7.468, 10.219], [1.608, 7.356, 2.736], [3.588, 8.331, 9.586], [10.203, 8.895, 6.863], [1.222, 1.889, 10.002], [6.573, 5.135, 6.411], [8.447, 3.29, 7.198], [4.313, 5.87, 0.928], [0.593, 3.495, 5.572], [2.82, 4.08, 6.581], [7.069, 2.457, 2.296], [0.357, 6.101, 5.417], [3.887, 2.338, 4.987], [4.315, 8.637, 6.953], [4.59, 0.487, 2.71], [6.47, 7.64, 5.07], [3.719, 0.591, 9.934], [6.828, 7.841, 2.483], [2.392, 9.336, 4.085], [9.439, 6.761, 7.97], [4.454, 7.932, 2.852], [9.029, 1.532, 5.214]], "Zr": [[7.085, 3.202, 8.846], [8.123, 8.538, 4.0]]}}, "run_times": ["melt and quench on the learned potential PET-MAD-S 1.6 (with VASP's single points, to correct its pressure), 6 runs (98 to 100 atoms): 6,352 to 6,648 s each on 4 vCPUs (AMD EPYC).", "r²SCAN+rVV10 relaxation in VASP, 6 runs (98 to 100 atoms): 153 to 308 s each on 16 vCPUs (AMD EPYC, Intel Xeon).", "r²SCAN response to a field in VASP, 4 runs (98 to 100 atoms): 537 to 1,121 s each on 16 vCPUs (AMD EPYC, Intel Xeon).", "r²SCAN+rVV10 force constants in VASP, 4 runs (98 to 100 atoms): 381 to 524 s each on 16 vCPUs (AMD EPYC, Intel Xeon).", "r²SCAN+rVV10 elastic constants in VASP, 6 runs (98 to 100 atoms): 475 to 875 s each on 16 vCPUs (AMD EPYC, Intel Xeon).", "HSE06 levels in VASP, 4 runs (98 to 100 atoms): 83 to 284 s each on 16 vCPUs (AMD EPYC, Intel Xeon).", "r²SCAN optical spectrum in VASP, 4 runs (98 to 100 atoms): 227 to 573 s each on 16 vCPUs (AMD EPYC, Intel Xeon)."]}